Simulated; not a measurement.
{"formula": "CsBa2Ta3O10", "space_group": "P4/mmm", "property": "point defect", "of": {"defect": "Ba vacancy"}, "method": {"name": "r²SCAN supercell at one k-point, searched from several starting structures in PBEsol, corrected for its size, and set against HSE06's band edges", "program": "VASP 6.6.1, with our DFT code for the band edges and the permittivity, and pydefect 0.10.1 for the correction"}, "notes": ["Charges from +2 to −2 were calculated, in a supercell of 128 atoms whose images lie 11.2 Å apart. There, at one mean-value k-point, away from Γ, VASP relaxed 31 defect structures with PBEsol, and then, with r²SCAN, the best at each charge that the defect held. A relaxation stops, often at its first step in the second functional, once it is predicted to gain under 4 meV more in the first or 8 meV in the second, and that gain is counted. One that runs out of steps may have up to 50 meV left. The size correction (after Kumagai and Oba) uses a static permittivity of 15 to 35 by axis.", "Its structure at a charge of 0 isn't described here, and may differ by bonds that are broken or made. Only the nearest neighbours are listed, so longer bonds may be left out. In such a compound of Ta, HSE06's gap may be too wide as well as too narrow, and the levels' depths err with it. The edges' error also passes into the formation energies of charged states, and of those with a shallow or localised carrier.", "The remaining notes are on the crystal's structure and ground state.", "The gap in r²SCAN is typically 20 to 30% too narrow, by our tests."], "caution": "Some of these results are doubtful; see the notes after them.", "structure": {"cell": {"a": 3.963, "c": 15.901}, "sites": [["Cs", "1a", 0, 0, 0], ["Ba", "2g", 0, 0, 0.3566], ["Ta", "1d", 0.5, 0.5, 0.5], ["Ta", "2h", 0.5, 0.5, 0.2109], ["O", "2e", 0, 0.5, 0.5], ["O", "2h", 0.5, 0.5, 0.1001], ["O", "2h", 0.5, 0.5, 0.376], ["O", "4i", 0, 0.5, 0.2357]], "relaxed_in": "r²SCAN", "starting_structure": "a calculated one, made by putting other elements into a structure from the Materials Project or the Crystallography Open Database and relaxing it with the learned potential PET-OMat"}, "values": {"host_band_gap_eV": 3.38, "stable_charges": null, "transition_levels": [{"charges": "+1/0", "above_valence_band_eV": null, "below_conduction_band_eV": null}, {"charges": "0/-2", "above_valence_band_eV": null, "below_conduction_band_eV": null}], "formation_energy_with_fermi_level_at_valence_band_top_eV": {"+1": 2.74, "0": null, "-2": 5.52}, "formation_energy_with_fermi_level_in_mid_gap_eV": 2.14, "growth_for_these_energies": {"favours_the_defect": "most", "chemical_potentials_from_elements_at_0_K_eV": {"Ba": -5.77}, "in_equilibrium_with": ["O₂ gas at 1000 K and 1 bar", "solid Cs₃Ta₅O₁₄ from the Materials Project", "solid BaTa₂O₆ (structure by analogy)"]}, "opposite_growth": {"chemical_potentials_from_elements_at_0_K_eV": {"Ba": -2.12}, "in_equilibrium_with": ["elemental Ta", "solid Ba₅Ta₄O₁₅ from the Materials Project", "solid Cs₂BaTa₂O₇ from Alexandria"], "adds_to_formation_energy_eV": 3.65}, "unpaired_electrons": {"+1": 1, "0": 0, "-2": 0}}, "ground_state": {"method": "r²SCAN", "program": "our DFT code", "energy_above_hull_meV_per_atom": 0, "magnetic_order": "none"}, "notes_on_the_results": {"notes": ["Aligned by the mean electrostatic potential, HSE06's valence-band top lies 0.73 eV below r²SCAN's, and its conduction-band bottom 0.22 eV above r²SCAN's, whose gap is 2.43 eV with the supercell's settings. These values leave out spin–orbit coupling, which hardly changes the ground state's gap. Unless it is said below, a deep level stays put while those edges move, so its depth changes by that edge's shift.", "At a charge of −2, its 12 nearest O (at first 2.76 to 3.02 Å away) move about 0.05 Å outwards. At a charge of +1, with one unpaired electron and 76% of the atoms' spin on two O, one O atom nearby moves 2.5 Å towards the site, and then has 2 Ta at 1.92 to 2.09 Å, while one other O atom moves 2.0 Å, and two O have formed a bond of 1.37 Å.", "The following capture's numbers are only for information, and aren't settled, since one of its two states is never stable. At a charge of −1 the defect can capture an electron from the conduction-band bottom, which frees 2.57 eV. The atoms then move, by 3.3 amu^½ Å in mass-weighted distance, and give 1.02 eV to phonons, so the emission peaks at 1.55 eV. Of that relaxation, 0.31 eV is the correction for the cell's size, mostly for the ions' polarisation beyond it. The motion and its forces are only those within the cell. By the forces that set off that motion, the phonons' mean energy is 55 meV, and so the Huang–Rhys factor is 18. That makes the band 0.56 eV wide at half its height in the cold, and 0.63 eV at 300 K. The two states' parabolas cross 0.59 eV up, which is the classical barrier to capture without light. Any error in HSE06's gap passes into these energies. This capture is at the level (−1/−2), 0.81 eV above the valence-band top and 2.57 eV below the conduction-band bottom. That isn't among the levels above, since the state at a charge of −1 misses being stable by 0.12 eV where it comes nearest. In that state the hole traps itself. 60% of its orbital is on one O, with 28% in all on four more O nearby. The first O's 2 bonds to Ta, of 1.98 Å, lengthen by 0.11 Å, and its bond to Ba, of 2.73 Å, lengthens by 0.06 Å.", "At a charge of +2 at least one starting structure didn't settle, or rearranged the whole cell, and is left out. At a charge of 0 or above, the vacancy's holes can bond the anions around it in many ways. So further starting structures brought those anions together, or moved one towards the empty site. The most promising new structures, if any, were also relaxed in r²SCAN, and count where it finds them clearly lower. A still lower one isn't ruled out.", "These further numbers aren't settled. A state at a charge of +2 isn't counted, since this method can't put a further, loosely held hole on the same footing as the trapped first one. If it is counted, then by r²SCAN's own states, at +2, +1, 0, −1 and −2, without the trapped one, (+2/+1) lies 0.29 eV above the valence-band top.", "The closed shell at a charge of 0 came out unstable beside a stable open one, from whose structure it wasn't started. So a lower form or spin of it may have been missed, and its energy and levels aren't settled.", "These numbers aren't settled, and are only for information. The charges that came out stable are +1 and −2. With the Fermi level at the valence-band top, the formation energy came out at 4.60 eV at a charge of 0. Counted from the valence-band top, the runs put the level (+1/−2) at 0.93 eV.", "With the Fermi level at the valence-band top, the formation energy is 4.71 eV at a charge of −1. By these runs that charge is never stable.", "O₂ is taken as no richer than at 1000 K and 1 bar, and all else is at 0 K. With the Fermi level less than 0.62 eV below the conduction-band bottom its energy is below zero, so it would form until it had pushed the Fermi level back."], "on_the_method": {"known_error": "This sort of defect wasn't checked systematically, but donors' levels deeper than 0.1 eV were 0.4 eV from measured ones on average, and anion vacancies' 0.6 eV; formation energies were 0.5 eV off for Schottky and Frenkel pairs, nearly all in halides, and a like calculation of neutral oxygen vacancies was 0.8 eV off."}}, "run_times": {"this_property": ["Our DFT code, HSE06 single point with band energies (16 atoms, 36 k-points, bands at 3 k-points): 77 s on 16 vCPUs (Intel Xeon).", "Our DFT code, r²SCAN single point with band energies (16 atoms, 98 k-points, bands at 4 k-points): 19 s on 4 vCPUs (Intel Xeon).", "Our DFT code, r²SCAN DFPT Γ-point phonons, permittivity and Born charges with their ground state (16 atoms, 64 k-points, further k-points of its own for the field's response): 50 s on 16 vCPUs (Intel Xeon).", "pydefect, finite-size charge corrections, 32 runs: 2 to 9 s each on 4 vCPUs, summing to 1.7 min.", "Its runs, timed or not, include those on the perfect crystal, and any on an element, but not those behind its hull of competing phases."]}}